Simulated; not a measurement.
{"formula": "UCI", "space_group": "C2/m", "property": "orbital make-up of the electronic states", "method": {"name": "r²SCAN+rVV10, with Löwdin's projections of the states", "program": "our DFT code", "known_error": "In our tests on 61 crystals, our DFT code and VASP agreed within 0.05 eV on a centre and 1 point on a share nine times in ten, but another choice of orbitals often changes a share by 10 to 60% of itself, and typically moves a centre by 0.1 eV, or by 0.3 for an early metal's d and 0.7 for a metal's p."}, "notes": ["Our DFT code projects the states on free atoms' orbitals, made orthogonal by Löwdin's method, and our own script averages over energy, so counts and shares are approximate.", "A shell's centre is the mean energy of the middle 80% of its filled states, over all its element's atoms, and its marks are the means around their 10% and 90% points. Its count includes its share of the bonds, so a formally empty shell has one too.", "Energies are from the Fermi level, and states are counted down to −12 eV, or −17 for U 6d, C 2p and I 5p. A shell may have gaps between its marks, so its centre is a mean and needn't be a level. Weight in a distant band can pull a mark far out, and the centre too.", "In reality the 5f states of U are much changed by spin–orbit coupling and by correlation, which are left out, so their figures are only a rough guide.", "Densities of states are of both spins, and are converged to about 5%, except beside narrow peaks and in dips. Those at the Fermi level are averaged over about 0.1 eV, so beside a steep edge they take in its tail.", "The rest of the states lies in shells that aren't named, such as most elements' outer s, or in no orbital, as between the atoms. Most metals' empty p shells aren't projected on, so their neighbours' counts and shares take in part of that weight.", "The d shell of U is wide enough to take in part of the neighbours' states, so its weight in the filled states and at the Fermi level can be too high.", "These states are calculated without spin–orbit coupling, which would split I 5p.", "The remaining notes are on the crystal's structure and ground state.", "A partly filled 5f shell has several states in r²SCAN, and a calculation can end in one that is up to 0.1 eV per atom above the lowest, with another gap and another ranking of the magnetic orders. In our tests, r²SCAN's volumes for metals with moments on uranium ran from 4% too small to 7% too large.", "DFT can miss strong correlation in the 5f bands of uranium, so the real states at the Fermi level may be quite different.", "Without a U, r²SCAN+rVV10 can turn an insulating oxide or halide with moments into a metal.", "r²SCAN+rVV10 can give a metal moments that are too large, or that the real one lacks, and can choose the wrong order."], "caution": "The crystal's structure or ground state is in some doubt; see the notes after the results.", "values": {"filled_shells": {"U 6d": {"electrons_per_atom": 2.4, "centre_eV": null, "lower_mark_eV": null, "upper_mark_eV": -0.8}, "U 5f": {"electrons_per_atom": 2.9, "centre_eV": -0.8, "lower_mark_eV": -3.2, "upper_mark_eV": -0.3}, "C 2p": {"electrons_per_atom": 2.9, "centre_eV": null, "lower_mark_eV": null, "upper_mark_eV": -1.4}, "I 5p": {"electrons_per_atom": 5.1, "centre_eV": -3.73, "lower_mark_eV": -5.1, "upper_mark_eV": -2.6}}, "states_at_the_fermi_level_per_eV_per_atom": 0.29, "mean_states_per_eV_per_atom_in_ranges_from_the_fermi_level": {"−1.5 to 0 eV": 0.72, "−0.3 to 0 eV": 0.44, "0 to 0.3 eV": 0.54, "0 to 1.5 eV": 1.13}, "shares_at_the_fermi_level_percent": {"U 5f": 80, "U 6d": 14, "C 2p": 3, "I 5p": 2, "the rest": 1}, "states_at_the_fermi_level_per_eV_per_atom_of_its_element": {"U 6d": 0.12, "U 5f": 0.7, "C 2p": 0.025, "I 5p": 0.019}}, "structure": {"cell": {"a": 7.316, "b": 3.786, "c": 10.546, "beta": 93.17}, "sites": [["U", "4i", 0.1454, 0, 0.127], ["C", "4i", 0.4199, 0, 0.0335], ["I", "4i", 0.1683, 0, 0.6647]], "relaxed_in": "r²SCAN+rVV10", "starting_structure": "a calculated one from the Alexandria database"}, "ground_state": {"method": "r²SCAN+rVV10", "program": "our DFT code", "energy_above_hull_meV_per_atom": 0, "magnetic_order": "antiferromagnetic"}, "notes_on_the_results": {"notes": ["Part of U 6d lies far down, among the s bands, which pull its lower mark down to −10.9 eV, and can pull its centre too, which comes out at −3.97 eV, so neither is given as a value.", "Part of C 2p lies far down, among the s bands, which pull its lower mark down to −8.9 eV, and can pull its centre too, which comes out at −4.14 eV, so neither is given as a value.", "Within 1.5 eV of the Fermi level the density of states, per eV and atom and averaged over about 0.1 eV, is highest (2.40) at +1.40 eV. Within 1.5 eV of the Fermi level it is lowest (0.28) at +0.05 eV.", "The remaining notes are on the crystal's structure and ground state.", "The ground state's moments on uranium are the spins alone, without the orbital moments that spin–orbit coupling brings. The real moments on uranium, and their order, may be quite different, and in many such metals they vanish.", "Spin–orbit coupling takes the ground state's density of states at the Fermi level from 0.29 to 0.47 per eV per atom."]}, "run_times": {"this_property": ["Our DFT code, r²SCAN+rVV10 single point with density of states (6 atoms, 484 k-points, 2,800-point k-mesh for the density of states, spin-polarised): 8.0 min on 16 vCPUs (Intel Xeon)."]}}